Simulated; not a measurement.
{"formula": "Ag2GeS3", "space_group": "Cmc2_1", "property": "point defect", "of": {"defect": "Sb on Ge's site"}, "method": {"name": "HSE06 supercell at one k-point, with the atoms held where r²SCAN left them after a search in PBEsol, and corrected for its size", "program": "VASP 6.6.1, with our DFT code for the band gap and the permittivities, and pydefect 0.10.1 for the correction", "known_error": "Twenty donors' levels were 0.13 eV from measured ones on average, but the eight deeper than 0.1 eV were 0.3 off and the worst 1.2."}, "notes": ["Charges from +1 to −1 were calculated, in a supercell of 48 atoms whose images lie 9.5 Å apart. There, at one mean-value k-point, away from Γ, VASP relaxed nine defect structures with PBEsol, and then, with r²SCAN, the best at each charge that the defect held. A relaxation stops, often at its first step in the second functional, once it is predicted to gain under 4 meV more in the first or 8 meV in the second, and that gain is counted. One that runs out of steps may have up to 50 meV left. The size correction (after Kumagai and Oba) uses a static permittivity of 9.7 to 11.6 by axis.", "Only the nearest neighbours are listed, so longer bonds may be left out.", "The remaining notes are on the crystal's structure and ground state.", "r²SCAN puts Cu's and Ag's filled d levels too high, so such a compound's gap is typically 0.6 to 1.1 eV too narrow, and can close."], "caution": "The crystal's structure or ground state is in some doubt; see the notes after the results.", "values": {"host_band_gap_eV": 1.64, "stable_charges": [1, 0, -1], "transition_levels": [{"charges": "+1/0", "above_valence_band_eV": 0.69, "below_conduction_band_eV": 0.95}, {"charges": "0/-1", "above_valence_band_eV": 0.97, "below_conduction_band_eV": 0.66}]}, "structure": {"cell": {"a": 11.814, "b": 7.04, "c": 6.451}, "sites": [["Ag", "8b", 0.1549, 0.1475, 0], ["Ge", "4a", 0, 0.3407, 0.4713], ["S", "4a", 0, 0.3592, 0.8348], ["S", "8b", 0.1565, 0.1956, 0.3889]], "relaxed_in": "r²SCAN", "starting_structure": "a calculated one from the Materials Project"}, "ground_state": {"method": "r²SCAN", "program": "our DFT code", "energy_above_hull_meV_per_atom": 5, "magnetic_order": "none"}, "notes_on_the_results": {"notes": ["VASP then ran HSE06 on three of the defect's structures and on the perfect cell, with the atoms held. Those are the states that were stable in r²SCAN or might become so, and the hybrid hasn't tested any other charge. The valence-band top is the perfect cell's highest level, moved by r²SCAN's step from its k-point to the true top, and the gap of 1.6 eV is HSE06's by our DFT code.", "As the Fermi level rises through the gap, the defect's charge goes from +1 to 0, then −1. (+1/0) lies 0.69 eV above the valence-band top and 0.95 eV below the conduction-band bottom. (0/−1) lies 0.97 eV above the valence-band top and 0.66 eV below the conduction-band bottom.", "Counting from the valence-band top, the study from r²SCAN's energies, in the same gap, has (+1/0) at 0.63 eV; (0/−1) at 1.00 eV.", "At a charge of +1, it has 4 S at 2.34 to 2.50 Å, where Ge had 4 S at 2.18 to 2.35 Å. At a charge of 0, with one unpaired electron and 58% of the atoms' spin on two S and one Sb, it has 4 S at 2.39 to 2.70 Å, where Ge had 4 S at 2.18 to 2.35 Å. At a charge of −1, it has 4 S at 2.44 to 2.90 Å, where Ge had 4 S at 2.18 to 2.35 Å, and lies 0.4 Å off the site, and one S atom has moved 0.9 Å away from the defect's site.", "The remaining notes are on the crystal's structure and ground state.", "The crystal lies 5 meV per atom above another structure of this formula, one from our own calculations in space group Cc."]}, "run_times": {"this_property": ["Our DFT code, r²SCAN single point (12 atoms, 36 k-points): 9 s on 4 vCPUs (AMD EPYC).", "Our DFT code, HSE06 single point with band energies (12 atoms, 64 k-points, bands at 1 k-point): 72 s on 16 vCPUs (AMD EPYC).", "Our DFT code, r²SCAN single point with band energies (12 atoms, 105 k-points, bands at 4 k-points): 18 s on 4 vCPUs (AMD EPYC).", "Our DFT code, r²SCAN DFPT Γ-point phonons, permittivity and Born charges with their ground state (12 atoms, 96 k-points, further k-points of its own for the field's response): 1.7 min on 16 vCPUs (AMD EPYC).", "pydefect, finite-size charge corrections, 10 runs: 2 to 3 s each on 4 vCPUs, summing to 21 s.", "Its runs, timed or not, include those on the perfect crystal, and the semilocal search for the defect's structures."]}}